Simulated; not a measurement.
{"formula": "CaZrSi6O15·2H2O", "space_group": "C2/m", "property": "band gap under pressure", "method": {"name": "r²SCAN, from cells of slightly less and more volume with the shape and atoms relaxed, at 0 K", "program": "dft", "known_error": "In our tests of r²SCAN on nine mostly stiff crystals without moments, the gap's dE/d ln V was on average 1.0 eV from the measured one and its dE/dP 7 meV per GPa, though a soft crystal's error per GPa can be many times that."}, "notes": ["The remaining notes are on the crystal's structure and ground state.", "The gap in r²SCAN is typically 20 to 30% too narrow, by our tests."], "caution": "Some of these results are doubtful; see the notes after them.", "structure": {"cell": {"a": 14.052, "b": 14.197, "c": 7.913, "beta": 108.89}, "sites": [["Ca", "4i", 0.251, 0, 0.9629], ["Zr", "4e", 0.25, 0.25, 0], ["H", "8j", 0.0367, 0.0541, 0.7745], ["H", "8j", 0.0363, 0.4455, 0.8167], ["Si", "8j", 0.0037, 0.2552, 0.301], ["Si", "8j", 0.1671, 0.1106, 0.2819], ["Si", "8j", 0.1834, 0.386, 0.3304], ["O", "4h", 0, 0.2385, 0.5], ["O", "4i", 0.0807, 0, 0.789], ["O", "4i", 0.1416, 0, 0.2906], ["O", "4i", 0.321, 0, 0.6929], ["O", "4i", 0.4209, 0, 0.1413], ["O", "8j", 0.0609, 0.1641, 0.252], ["O", "8j", 0.0692, 0.3507, 0.2997], ["O", "8j", 0.1042, 0.2667, 0.8421], ["O", "8j", 0.2111, 0.129, 0.1217], ["O", "8j", 0.2265, 0.3496, 0.1781], ["O", "8j", 0.2469, 0.1425, 0.4711]], "relaxed_in": "r²SCAN", "starting_structure": "a calculated one from the Materials Project"}, "values": {"gap_slope_with_pressure_meV_per_GPa": null, "gap_slope_with_log_volume_eV": null, "least_direct_gap_slope_with_log_volume_eV": null, "hydrostatic_bulk_modulus_GPa": null}, "ground_state": {"method": "r²SCAN", "program": "dft", "energy_above_hull_meV_per_atom": 8, "band_gap_eV": 5.59, "magnetic_order": "none"}, "notes_on_the_results": {"notes": ["Under pressure the structure rearranges, with atoms moving by up to 0.25 Å, so the numbers that follow may be far off, and don't count as results. With 2% less and more volume (steps of 0.02 in ln V), and the shape and atoms relaxed, the pressure changes by +0.75 and −1.19 GPa, which is a bulk modulus of 48.6 GPa. Each 1% of volume changes a by 0.15%, b by 0.44% and c by 0.35%, and the angles too. The r²SCAN gap changes by +41 meV when squeezed and by −68 meV when stretched, so dE/d ln V is −2.74 eV and dE/dP is 56.4 meV per GPa. The least direct gap changes by +41 meV when squeezed and by −73 meV when stretched. Those make no single slope. The squeezed side alone gives a dE/d ln V of −2.04 eV and the stretched side −3.67, and neither counts as a result.", "Its elastic constants didn't settle whether the structure is mechanically stable, and these results are for it with its symmetry kept.", "The remaining notes are on the crystal's structure and ground state.", "The crystal's relaxation moved far from the starting structure."]}, "run_times": {"this_property": ["r²SCAN relaxation in a fixed cell, 9 runs (58 atoms, 60 k-points): from 55 s (4 steps) to 3.1 min (8 steps) on 16 vCPUs (Intel Xeon), summing to 15 min.", "r²SCAN single point with band energies, 3 runs (58 atoms, 12 k-points, bands at 22 k-points): 27 to 36 s each on 16 vCPUs (Intel Xeon), summing to 96 s.", "Together these used 4.3 vCPU-hours."]}}